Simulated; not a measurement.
{"formula": "Ca3Pm2UN6", "space_group": "C2/m", "property": "effective masses", "method": {"name": "r²SCAN without spin–orbit coupling or phonons, as the bare bands' conductivity masses, averaged over each edge's carriers at 300 K", "program": "Our DFT code and BoltzTraP2 26.3.1"}, "notes": ["A carrier's mass is the harmonic mean over directions.", "The distance to the next band is the least at one k-point, among the states within 0.1 eV of the edge.", "Real 4f levels, which are left out, can lie within the gap, and then take the place of a band edge.", "In reality an actinide's 5f bands are much changed by spin–orbit coupling and by correlation, which are left out, so the figures for any edge that is made of them are only a rough guide.", "Coordinates of k are in the reciprocal axes of the conventional cell.", "The remaining notes are on the crystal's structure and ground state.", "Pm is calculated as trivalent, with its 4f electrons held in the core, so their moment and levels are left out. Its PAW file is pslibrary's, regenerated with an added f projector that was set by agreement with VASP.", "In our tests against measurement, r²SCAN bound U₂N₃ too strongly, by 0.12 to 0.15 eV per atom, though it had UN's formation energy right.", "The gap in r²SCAN is typically 20 to 30% too narrow, by our tests.", "With spin–orbit coupling a gap in r²SCAN is usually too narrow, so it needn't be nearer the real one than the gap without.", "The ground state's values with spin–orbit coupling are our DFT code's without it, plus the changes that VASP finds in r²SCAN, since our DFT code can't add it with our PAW files that hold 4f electrons in the core."], "caution": "Some of these results are doubtful; see the notes after them.", "structure": {"cell": {"a": 6.137, "b": 10.635, "c": 6.073, "beta": 109.79}, "sites": [["Ca", "2a", 0, 0, 0], ["Ca", "4g", 0, 0.3367, 0], ["Pm", "4h", 0, 0.1671, 0.5], ["U", "2d", 0, 0.5, 0.5], ["N", "4i", 0.2734, 0, 0.7172], ["N", "8j", 0.2253, 0.3493, 0.7244]], "relaxed_in": "r²SCAN", "starting_structure": "a calculated one from the Alexandria database"}, "values": {"electron_mass_mₑ": 3.2, "electron_masses_by_direction_mₑ": {"at 7° from the normal to the ab plane": 2.6, "along b": 3.1, "at 7° from a": 4.6}, "electron_density_of_states_mass_mₑ": 5.3, "effective_density_of_conduction_states_at_300_K_per_cm3": 3.1e+20, "conduction_bottom_at": "near k = (0.67, 0, −0.37)", "distance_to_the_next_conduction_band_eV": 0.24, "hole_mass_mₑ": 3.9, "hole_masses_by_direction_mₑ": {"at 8° from [10−1]": 3.3, "at 9° from [101]": 3.9, "along b": 4.7}, "hole_density_of_states_mass_mₑ": 7.4, "effective_density_of_valence_states_at_300_K_per_cm3": 5.1e+20, "valence_top_at": "near k = (0.31, 0.01, −0.42)", "distance_to_the_next_valence_band_eV": 0.09}, "ground_state": {"method": "r²SCAN", "program": "our DFT code", "energy_above_hull_meV_per_atom": 1, "magnetic_order_without_4f_moments": "none"}, "notes_on_the_results": {"notes": ["HSE06 puts the conduction bottom at zone-boundary point k = (0, 1, 0), so the electrons' masses may differ from these.", "HSE06 puts the valence top at zone-boundary point k = (0, 1, 0.5), so the holes' masses may differ from these.", "The remaining notes are on the crystal's structure and ground state.", "The ground state's band edges weren't searched for again with spin–orbit coupling, so its gap with that may be too wide."], "on_the_method": {"known_error": "We have no test on bands as narrow as its electrons' and holes', whose masses depend strongly on the functional, and whose real carriers often hop as small polarons."}}, "run_times": {"this_property": ["Our DFT code, r²SCAN single point with band energies, 5 runs (12 atoms, 60 k-points): from 12 s (bands at 94 k-points) to 21 s (bands at 262 k-points) on 16 vCPUs (Intel Xeon), summing to 81 s.", "Our DFT code, r²SCAN single point with band energies (12 atoms, 60 k-points, bands at 2 k-points): 17 s on 4 vCPUs (Intel Xeon).", "BoltzTraP2, band interpolation and Boltzmann transport (12 atoms, 7 bands, 602 irreducible k-points): 7 s on 4 vCPUs (AMD EPYC).", "Together these used 23 vCPU-minutes."]}}